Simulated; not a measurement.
{"formula": "Zr2Fe2Ir2GaAl", "space_group": "P-4m2", "property": "Bader charges", "method": {"name": "r²SCAN, with Bader's analysis of the density", "program": "our DFT code", "known_error": "In our tests on over 100 crystals, our DFT code's and VASP's mean charges of an element differed by 0.01 e in the median, and by about 0.3 e at most, in perchlorates, where our DFT code's match a calculation with all the electrons."}, "notes": ["A Bader charge is not an oxidation state: in a salt it's usually smaller, and in an alloy it also counts how the atoms share the space.", "Our own script averages the atoms' charges, and gives any maximum of the density on a bond between two like atoms of a non-metal or metalloid to those atoms.", "Electrons between the atoms, as in an electride, count as an atom's unless the density has a maximum there.", "The values leave out spin–orbit coupling.", "The remaining notes are on the crystal's structure and ground state.", "r²SCAN puts the magnetic metals Cr, Fe and Co too low in energy beside many of their compounds, so one that has been made can seem unstable, most of all where that element is among its competing phases.", "r²SCAN can give a metal moments that are too large, or that the real one lacks, and can choose the wrong order."], "values": {"mean_charges_e": {"Zr": 1.57, "Fe": -0.18, "Ir": -2.28, "Ga": 0.11, "Al": 1.69}, "mean_basin_volumes_Å3": {"Zr": 12.4, "Fe": 14.0, "Ir": 24.6, "Ga": 14.1, "Al": 7.1}}, "structure": {"cell": {"a": 4.458, "c": 6.21}, "sites": [["Zr", "1a", 0, 0, 0], ["Zr", "1c", 0.5, 0.5, 0.5], ["Fe", "2g", 0, 0.5, 0.2518], ["Ir", "2g", 0, 0.5, 0.7421], ["Ga", "1b", 0.5, 0.5, 0], ["Al", "1d", 0, 0, 0.5]], "relaxed_in": "r²SCAN", "starting_structure": "a calculated one from the Open Quantum Materials Database"}, "ground_state": {"method": "r²SCAN", "program": "our DFT code", "energy_above_hull_meV_per_atom": 146, "magnetic_order": "antiferromagnetic"}, "run_times": {"this_property": ["Our DFT code, r²SCAN single point with Bader charges (8 atoms, 720 k-points, spin-polarised): 91 s on 16 vCPUs (Intel Xeon)."]}}